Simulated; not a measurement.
{"formula": "SrSnO3", "space_group": "C222_1", "property": "effective masses", "method": {"name": "r²SCAN without spin–orbit coupling or phonons, as the bare bands' conductivity masses, averaged over each edge's carriers at 300 K", "program": "The DFT code and BoltzTraP2 26.3.1", "known_error": "We have no test on bands as narrow as its holes', whose masses depend strongly on the functional, and whose real carriers often hop as small polarons, while in our tests the electrons' masses of 12 semiconductors were 8% off HSE06's."}, "notes": ["A carrier's mass is the harmonic mean over directions.", "The distance to the next band is the least at one k-point, among the states within 0.1 eV of the edge.", "The remaining notes are on the crystal's structure and ground state.", "The gap in r²SCAN is typically 20 to 30% too narrow, by our tests."], "values": {"electron_mass_mₑ": 0.34, "electron_masses_by_direction_mₑ": {"along b": 0.33, "along c": 0.34, "along a": 0.35}, "electron_density_of_states_mass_mₑ": 0.34, "effective_density_of_conduction_states_at_300_K_per_cm3": 4.9e+18, "conduction_bottom_at": "Γ", "distance_to_the_next_conduction_band_eV": 1.44, "hole_mass_mₑ": 4.8, "hole_masses_by_direction_mₑ": {"along b": 2.7, "along a": 4.7, "along c": 22}, "hole_density_of_states_mass_mₑ": 7.2, "effective_density_of_valence_states_at_300_K_per_cm3": 4.9e+20, "valence_top_at": "Γ", "distance_to_the_next_valence_band_eV": 0.0}, "structure": {"cell": {"a": 5.771, "b": 10.019, "c": 9.787}, "sites": [["Sr", "4a", 0.0493, 0, 0], ["Sr", "4b", 0, 0.3562, 0.25], ["Sn", "8c", 0.0541, 0.3312, 0.8892], ["O", "4a", 0.6132, 0, 0], ["O", "4b", 0, 0.8243, 0.25], ["O", "8c", 0.1436, 0.2478, 0.46], ["O", "8c", 0.2226, 0.4146, 0.712]], "relaxed_in": "r²SCAN", "starting_structure": "a calculated one from the Open Quantum Materials Database"}, "ground_state": {"method": "r²SCAN", "program": "dft", "energy_above_hull_meV_per_atom": 117, "magnetic_order": "none"}, "notes_on_the_results": {"notes": ["The remaining notes are on the crystal's structure and ground state.", "The crystal lies 117 meV per atom above another structure of this formula, a measured one (COD 9014162) in space group Pnma."]}, "run_times": {"this_property": ["r²SCAN single point with band energies, 6 runs (20 atoms, 32 k-points): from 10 s (bands at 40 k-points) to 65 s (bands at 320 k-points) on 16 vCPUs, summing to 2.8 min.", "BoltzTraP2, band interpolation and Boltzmann transport (20 atoms, 7 bands, 540 irreducible k-points): 9 s on 4 vCPUs (AMD EPYC).", "Together these used 45 vCPU-minutes."]}}